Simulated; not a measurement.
{"formula": "La4Ir3", "space_group": "R-3m", "property": "Mössbauer parameters", "of": {"nucleus": "193Ir"}, "method": {"name": "r²SCAN", "program": "dft", "known_error": "These runs use's own PAW data, which differ from the ground state's."}, "notes": ["Spin–orbit coupling is left out, which can move the gradients at and beside Ir. In our tests it moved some heavy elements' by next to nothing, and Bi's in Bi₂Se₃ by over half."], "caution": "Some of these results are doubtful; see the notes after them.", "values": {"sites": {"Ir1": {"isomer_shift_mm_per_s": 2.24, "quadrupole_splitting_mm_per_s": -0.37, "Vzz_1e21_V_per_m2": -2.41, "asymmetry": 0, "Vzz_axis": "along c (towards a neighbouring La)"}, "Ir2": {"isomer_shift_mm_per_s": 2.65, "quadrupole_splitting_mm_per_s": -0.12, "Vzz_1e21_V_per_m2": -0.8, "asymmetry": 0, "Vzz_axis": "along c (towards a neighbouring La)"}}, "mean_isomer_shift_mm_per_s": 2.52}, "structure": {"cell": {"a": 5.018, "c": 24.966}, "sites": [["La", "6c", 0, 0, 0.1251], ["La", "6c", 0, 0, 0.3748], ["Ir", "3a", 0, 0, 0], ["Ir", "6c", 0, 0, 0.2464]], "relaxed_in": "r²SCAN", "starting_structure": "a guess, made by putting other elements into a known structure and scaling its cell"}, "ground_state": {"method": "r²SCAN", "program": "dft", "energy_above_hull_meV_per_atom": 58, "magnetic_order": "none"}, "notes_on_the_results": {"notes": ["The parameters are for atoms at rest. Velocities are for the γ ray of 73 keV. The splitting has the sign of eQVzz, for the ground level's tabulated quadrupole moment Q of +751 mb (Stone, IAEA, INDC(NDS)-0833, 2021). A site's number counts its element's sites in the structure's order.", "At Ir1, a coarser mesh of k-points changes the quadrupole splitting by 0.02 mm/s.", "At Ir2, a coarser mesh of k-points changes the quadrupole splitting by 0.02 mm/s.", "By Löwdin's projections in the DFT code, Ir1's d orbitals hold 8.11 electrons, and dxy + dx²−y² − (dxz + dyz)/2 − dz² is +0.02, with z along the axis of Vzz; Ir2's d orbitals hold 8.12 electrons, and dxy + dx²−y² − (dxz + dyz)/2 − dz² is 0.00, with z along the axis of Vzz. These counts move charge from anions to cations, so they compare only between sites with like neighbours, and to about 0.03 electron. A positive imbalance makes Vzz more positive, but uneven p orbitals, which aren't counted, often outweigh it.", "The isomer shift is against Ir metal, from the density at the nucleus by a straight line that is fitted to the measured shifts of 7 sites. So few sites make the known error itself unsure, and five of them are complex ions, which we calculated in salts of our own choice.", "The remaining notes are on the crystal's structure and ground state.", "The crystal lies 58 meV per atom above another structure of this formula, one built by analogy with a form of La₄Rh₃, in space group I-43d."]}, "run_times": {"this_property": ["r²SCAN single point with electric field gradients (7 atoms, 2,048 k-points): 2.2 min on 4 vCPUs (Intel Xeon).", "r²SCAN single point with electric field gradients on a coarser k-mesh as a check (7 atoms, 1,323 k-points): 2.2 min on 4 vCPUs (Intel Xeon).", "r²SCAN single point (7 atoms, 500 k-points): 22 s on 4 vCPUs (Intel Xeon).", "Together these used 19 vCPU-minutes."]}}